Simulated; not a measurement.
{"series": "Core levels after adsorption of compounds of Co on bare RuAl(110)", "what_changes": "the ligands", "about": "These values are gathered from the members' own records, and the series may have further members that aren't given here. A pair of members is compared in the methods that have both. The methods disagree on it if two put it in opposite orders, each by more than any stated margin, and it's otherwise too close to tell if one is within that margin. Signs are counted likewise. A percentage is null where the mean size is within the margin. Agreement between methods doesn't show that they're right.", "quantities": [{"quantity": "Co 2p3/2 binding energy from the Fermi level, in eV", "methods_and_checks": ["Plane-wave PAW DFT in VASP 6.6.1, as the difference of total energies with and without a core hole, corrected on a surface for the hole's periodic images. Each functional takes the same structure, which r²SCAN+rVV10 in our DFT code relaxed, mostly from a learned potential's proposal. Each element's binding energies are tied to one measured line, so the functionals' agreement on their size shows little, and it's their changes between members that test them. The runs have a frozen core, and on our test molecules r²SCAN's 2p shifts of Al, Si, P and S were on average 6 to 7% larger than all-electron PySCF's, by up to 0.6 eV, and some metals' were off by as large a share or more. A small shift whose initial- and final-state parts nearly cancel can be off by a larger one. A member with unlike atoms of an element gives the sort that its note names. Unless the quantity names an element, that atom can be of another element from one member to the next, as the one that binds comes first. Outside metals each face has its own zero, its vacuum level, so a change of binding energy between faces includes that of their potentials, and spectra wouldn't show it as it stands. Members can differ in their site and coverage, and their own records have the known errors."], "members": [{"member": "Co(CO)3(NO)", "note": "2p3/2 of Co in Co(CO)3(NO), bonded to 3 C and N, and to 2 Al and Ru of the surface; its sort is unchecked against measurements", "r²SCAN": 778.98, "RPBE": 779.03, "PBEsol": 779.04}, {"member": "CoCp(CO)2", "note": "2p3/2 of Co in CoCp(CO)2, bonded to 7 C, and to 2 Al of the surface; its sort is unchecked against measurements", "r²SCAN": 779.02, "RPBE": 779.04, "PBEsol": 779.06}], "agreement": {"margin": 0.1, "all methods": {"on_each_member's_sign": {"agree": 2, "disagree": 0}, "on_each_pair's_order": {"agree": 0, "disagree": 0, "too_close_to_tell": 1}}, "RPBE against r²SCAN": {"on_each_member's_sign": {"agree": 2, "disagree": 0}, "on_each_pair's_order": {"agree": 0, "disagree": 0, "too_close_to_tell": 1}, "mean_difference": 0.035, "mean_absolute_difference_as_percent_of_the_mean_size": 0.0, "mean_absolute_difference_in_changes_between_members_as_percent_of_their_mean_size": null}, "PBEsol against r²SCAN": {"on_each_member's_sign": {"agree": 2, "disagree": 0}, "on_each_pair's_order": {"agree": 0, "disagree": 0, "too_close_to_tell": 1}, "mean_difference": 0.05, "mean_absolute_difference_as_percent_of_the_mean_size": 0.0, "mean_absolute_difference_in_changes_between_members_as_percent_of_their_mean_size": null}}}, {"quantity": "shift of the named atom's line from the free molecule's, in eV", "methods_and_checks": ["Plane-wave PAW DFT in VASP 6.6.1, as the difference of total energies with and without a core hole, corrected on a surface for the hole's periodic images. Each functional takes the same structure, which r²SCAN+rVV10 in our DFT code relaxed, mostly from a learned potential's proposal. Each element's binding energies are tied to one measured line, so the functionals' agreement on their size shows little, and it's their changes between members that test them. The runs have a frozen core, and on our test molecules r²SCAN's 2p shifts of Al, Si, P and S were on average 6 to 7% larger than all-electron PySCF's, by up to 0.6 eV, and some metals' were off by as large a share or more. A small shift whose initial- and final-state parts nearly cancel can be off by a larger one. A member with unlike atoms of an element gives the sort that its note names. Unless the quantity names an element, that atom can be of another element from one member to the next, as the one that binds comes first. Outside metals each face has its own zero, its vacuum level, so a change of binding energy between faces includes that of their potentials, and spectra wouldn't show it as it stands. Members can differ in their site and coverage, and their own records have the known errors."], "members": [{"member": "Co(CO)3(NO)", "note": "2p3/2 of Co in Co(CO)3(NO), bonded to 3 C and N, and to 2 Al and Ru of the surface; counted from free Co(CO)3(NO)'s Co bonded to N and 3 C; its sort is unchecked against measurements", "r²SCAN": -4.04, "RPBE": -3.97, "PBEsol": -3.85}, {"member": "CoCp(CO)2", "note": "2p3/2 of Co in CoCp(CO)2, bonded to 7 C, and to 2 Al of the surface; counted from free CoCp(CO)2's Co bonded to 7 C; its sort is unchecked against measurements", "r²SCAN": -2.7, "RPBE": -2.71, "PBEsol": -2.57}], "agreement": {"margin": 0.1, "all methods": {"on_each_member's_sign": {"agree": 2, "disagree": 0}, "on_each_pair's_order": {"agree": 1, "disagree": 0}}, "RPBE against r²SCAN": {"on_each_member's_sign": {"agree": 2, "disagree": 0}, "on_each_pair's_order": {"agree": 1, "disagree": 0}, "mean_difference": 0.03, "mean_absolute_difference_as_percent_of_the_mean_size": 1.2, "mean_absolute_difference_in_changes_between_members_as_percent_of_their_mean_size": 6.0}, "PBEsol against r²SCAN": {"on_each_member's_sign": {"agree": 2, "disagree": 0}, "on_each_pair's_order": {"agree": 1, "disagree": 0}, "mean_difference": 0.16, "mean_absolute_difference_as_percent_of_the_mean_size": 4.7, "mean_absolute_difference_in_changes_between_members_as_percent_of_their_mean_size": 4.5}}}, {"quantity": "O 1s binding energy from the Fermi level, in eV", "methods_and_checks": ["Plane-wave PAW DFT in VASP 6.6.1, as the difference of total energies with and without a core hole, corrected on a surface for the hole's periodic images. Each functional takes the same structure, which r²SCAN+rVV10 in our DFT code relaxed, mostly from a learned potential's proposal. Each element's binding energies are tied to one measured line, so the functionals' agreement on their size shows little, and it's their changes between members that test them. The runs have a frozen core, and on our test molecules r²SCAN's 2p shifts of Al, Si, P and S were on average 6 to 7% larger than all-electron PySCF's, by up to 0.6 eV, and some metals' were off by as large a share or more. A small shift whose initial- and final-state parts nearly cancel can be off by a larger one. A member with unlike atoms of an element gives the sort that its note names. Unless the quantity names an element, that atom can be of another element from one member to the next, as the one that binds comes first. Outside metals each face has its own zero, its vacuum level, so a change of binding energy between faces includes that of their potentials, and spectra wouldn't show it as it stands. Members can differ in their site and coverage, and their own records have the known errors."], "members": [{"member": "Co(CO)3(NO)", "note": "1s of O in Co(CO)3(NO), bonded to N, and to Ru of the surface; its sort is unchecked against measurements", "r²SCAN": 530.82, "RPBE": 530.9, "PBEsol": 531.08}, {"member": "CoCp(CO)2", "note": "1s of O in CoCp(CO)2, bonded to C, and to Ru of the surface; its sort is unchecked against measurements", "r²SCAN": 530.83, "RPBE": 530.86, "PBEsol": 531.01}], "agreement": {"margin": 0.1, "all methods": {"on_each_member's_sign": {"agree": 2, "disagree": 0}, "on_each_pair's_order": {"agree": 0, "disagree": 0, "too_close_to_tell": 1}}, "RPBE against r²SCAN": {"on_each_member's_sign": {"agree": 2, "disagree": 0}, "on_each_pair's_order": {"agree": 0, "disagree": 0, "too_close_to_tell": 1}, "mean_difference": 0.055, "mean_absolute_difference_as_percent_of_the_mean_size": 0.0, "mean_absolute_difference_in_changes_between_members_as_percent_of_their_mean_size": null}, "PBEsol against r²SCAN": {"on_each_member's_sign": {"agree": 2, "disagree": 0}, "on_each_pair's_order": {"agree": 0, "disagree": 0, "too_close_to_tell": 1}, "mean_difference": 0.22, "mean_absolute_difference_as_percent_of_the_mean_size": 0.0, "mean_absolute_difference_in_changes_between_members_as_percent_of_their_mean_size": null}}}, {"quantity": "C 1s binding energy from the Fermi level, in eV", "methods_and_checks": ["Plane-wave PAW DFT in VASP 6.6.1, as the difference of total energies with and without a core hole, corrected on a surface for the hole's periodic images. Each functional takes the same structure, which r²SCAN+rVV10 in our DFT code relaxed, mostly from a learned potential's proposal. Each element's binding energies are tied to one measured line, so the functionals' agreement on their size shows little, and it's their changes between members that test them. The runs have a frozen core, and on our test molecules r²SCAN's 2p shifts of Al, Si, P and S were on average 6 to 7% larger than all-electron PySCF's, by up to 0.6 eV, and some metals' were off by as large a share or more. A small shift whose initial- and final-state parts nearly cancel can be off by a larger one. A member with unlike atoms of an element gives the sort that its note names. Unless the quantity names an element, that atom can be of another element from one member to the next, as the one that binds comes first. Outside metals each face has its own zero, its vacuum level, so a change of binding energy between faces includes that of their potentials, and spectra wouldn't show it as it stands. Members can differ in their site and coverage, and their own records have the known errors."], "members": [{"member": "Co(CO)3(NO)", "note": "1s of C in Co(CO)3(NO), bonded to O and Co, and to 2 Ru and Al of the surface; its sort is unchecked against measurements", "r²SCAN": 285.31, "RPBE": 285.32, "PBEsol": 285.53}, {"member": "CoCp(CO)2", "note": "1s of C in CoCp(CO)2, bonded to O and Co, and to 2 Ru and Al of the surface; its sort is unchecked against measurements", "r²SCAN": 285.35, "RPBE": 285.36, "PBEsol": 285.57}, {"member": "CoCp2", "note": "1s of C in CoCp2, bonded to H and 2 C, and to 2 Ru of the surface; its own record has a doubt; its sort is unchecked against measurements", "r²SCAN": 284.77, "RPBE": 284.78, "PBEsol": 284.9}], "agreement": {"margin": 0.1, "all methods": {"on_each_member's_sign": {"agree": 3, "disagree": 0}, "on_each_pair's_order": {"agree": 2, "disagree": 0, "too_close_to_tell": 1}}, "RPBE against r²SCAN": {"on_each_member's_sign": {"agree": 3, "disagree": 0}, "on_each_pair's_order": {"agree": 2, "disagree": 0, "too_close_to_tell": 1}, "mean_difference": 0.01, "mean_absolute_difference_as_percent_of_the_mean_size": 0.0, "mean_absolute_difference_in_changes_between_members_as_percent_of_their_mean_size": 0.0}, "PBEsol against r²SCAN": {"on_each_member's_sign": {"agree": 3, "disagree": 0}, "on_each_pair's_order": {"agree": 2, "disagree": 0, "too_close_to_tell": 1}, "mean_difference": 0.19, "mean_absolute_difference_as_percent_of_the_mean_size": 0.1, "mean_absolute_difference_in_changes_between_members_as_percent_of_their_mean_size": 15.5}}}, {"quantity": "shift from the substrate's own line, of a surface atom that the species has changed, in eV", "methods_and_checks": ["Plane-wave PAW DFT in VASP 6.6.1, as the difference of total energies with and without a core hole, corrected on a surface for the hole's periodic images. Each functional takes the same structure, which r²SCAN+rVV10 in our DFT code relaxed, mostly from a learned potential's proposal. Each element's binding energies are tied to one measured line, so the functionals' agreement on their size shows little, and it's their changes between members that test them. The runs have a frozen core, and on our test molecules r²SCAN's 2p shifts of Al, Si, P and S were on average 6 to 7% larger than all-electron PySCF's, by up to 0.6 eV, and some metals' were off by as large a share or more. A small shift whose initial- and final-state parts nearly cancel can be off by a larger one. A member with unlike atoms of an element gives the sort that its note names. Unless the quantity names an element, that atom can be of another element from one member to the next, as the one that binds comes first. Outside metals each face has its own zero, its vacuum level, so a change of binding energy between faces includes that of their potentials, and spectra wouldn't show it as it stands. Members can differ in their site and coverage, and their own records have the known errors."], "members": [{"member": "Co(CO)3(NO)", "note": "3d5/2 of surface Ru bonded to 6 Al and 4 Ru, and to 2 C and Co of the species; its sort is unchecked against measurements", "r²SCAN": 0.62, "RPBE": 0.6, "PBEsol": 0.59}, {"member": "CoCp(CO)2", "note": "2p3/2 of surface Al bonded to 6 Ru and 3 Al, and to 2 C and Co of the species; its sort is unchecked against measurements", "r²SCAN": 0.68, "RPBE": 0.65, "PBEsol": 0.64}, {"member": "CoCp2", "note": "3d5/2 of surface Ru bonded to H, 6 Al and 4 Ru, and to C of the species; its own record has a doubt; its sort is unchecked against measurements", "r²SCAN": 0.21, "RPBE": 0.2, "PBEsol": 0.2}], "agreement": {"margin": 0.1, "all methods": {"on_each_member's_sign": {"agree": 3, "disagree": 0}, "on_each_pair's_order": {"agree": 2, "disagree": 0, "too_close_to_tell": 1}}, "RPBE against r²SCAN": {"on_each_member's_sign": {"agree": 3, "disagree": 0}, "on_each_pair's_order": {"agree": 2, "disagree": 0, "too_close_to_tell": 1}, "mean_difference": -0.02, "mean_absolute_difference_as_percent_of_the_mean_size": 4.0, "mean_absolute_difference_in_changes_between_members_as_percent_of_their_mean_size": 4.3}, "PBEsol against r²SCAN": {"on_each_member's_sign": {"agree": 3, "disagree": 0}, "on_each_pair's_order": {"agree": 2, "disagree": 0, "too_close_to_tell": 1}, "mean_difference": -0.0267, "mean_absolute_difference_as_percent_of_the_mean_size": 5.3, "mean_absolute_difference_in_changes_between_members_as_percent_of_their_mean_size": 6.4}}}]}